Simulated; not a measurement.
{"formula": "CsHg2VBr8", "space_group": "P-1", "property": "magnetic ordering temperature, exchange couplings and magnons", "method": {"name": "r²SCAN+rVV10 fit to collinear orders' energies, with a classical Monte Carlo", "program": "The DFT code and UppASD 6.0.2", "known_error": "On insulators in our tests, it came within a quarter of the measured ordering temperature for 8 of 17, and was mostly too high."}, "notes": ["The couplings are from the energies of collinear orders, with the relaxed crystal held. 12 runs were made, in cells of up to 24 atoms. The k-meshes have 24 to 36 points.", "The Curie–Weiss temperature is much rougher than an ordering temperature, and can have the wrong sign where couplings compete.", "A coupling's neighbours are the number of such pairs that an atom of its first site has, on average.", "With the same couplings, quantum spins S would have mean-field and Curie–Weiss temperatures (S + 1)/S times as large as these classical ones.", "The values leave out spin–orbit coupling.", "The remaining notes are on the crystal's structure and ground state.", "Without a U, the gap in r²SCAN+rVV10 of a compound with moments on an open d shell can be several times too narrow.", "r²SCAN+rVV10 can choose the wrong magnetic order, or give one to a crystal that really has none."], "caution": "Some of these results are doubtful; see the notes after them.", "values": {"neel_temperature_K": 4.6, "mean_field_temperature_K": 20, "curie_weiss_temperature_K": -17, "model_keeps_the_order": true, "magnon_bandwidth_meV": 5.5, "fastest_magnon_speed_km_per_s": 4.9, "mean_spins_with_what_they_induce_μB": {"V": 2.0}, "chief_couplings": [{"pair": "V–V", "distance_Å": 6.65, "neighbours": 2, "spins": "opposed", "J_meV": -2.42}, {"pair": "V–V", "distance_Å": 7.11, "neighbours": 2, "spins": "parallel", "J_meV": 0.16}]}, "structure": {"cell": {"a": 6.653, "b": 7.109, "c": 8.698, "alpha": 75.39, "beta": 81.51, "gamma": 86.65}, "sites": [["Cs", "1a", 0, 0, 0], ["Hg", "2i", 0.5039, 0.5326, 0.2278], ["V", "1g", 0, 0.5, 0.5], ["Br", "2i", 0.072, 0.5355, 0.773], ["Br", "2i", 0.1896, 0.8016, 0.3675], ["Br", "2i", 0.3271, 0.2872, 0.4767], ["Br", "2i", 0.5272, 0.7726, 0.9511]], "relaxed_in": "r²SCAN+rVV10", "starting_structure": "a calculated one from the Alexandria database"}, "ground_state": {"method": "r²SCAN+rVV10", "program": "dft", "energy_above_hull_meV_per_atom": 45, "magnetic_order": "antiferromagnetic"}, "notes_on_the_results": {"notes": ["They are fitted to E = −Σ J e·e over pairs of unit vectors, so a positive J favours parallel spins. There are 3 couplings, out to 8.7 Å, which take in those of longer bonds. Of the couplings, 1 is too small to tell from none, and taken as none. The fit misses the energies by 0.06 meV per spin, where those energies span 5.2 meV per spin. So large a misfit could hide weak couplings that matter, so the results are rough.", "All of one atom's couplings add up to: V +5.17 meV. In such a sum each counts as positive where it favours this order. In the model, parallel spins lie 4.8 meV per spin above this order, with the structure held.", "In the model this order is stable against every small turn, so no spiral, canting or other order lies lower.", "In one direction its order has next to no stiffness, since its layers or chains are hardly coupled or since couplings cancel, and a lone layer or chain of such spins never quite orders. So the Monte Carlo's figure is only an estimate: the temperature at which the order spreads across the finite sample that was simulated, or across one of its layers. Whether and where the real crystal orders would depend on its anisotropy and on quantum fluctuations, which are left out.", "The magnons are from linear spin-wave theory without anisotropy. The long waves' speed in the slowest direction couldn't be settled.", "The remaining notes are on the crystal's structure and ground state.", "The crystal's relaxation moved far from the starting structure.", "The crystal's strongest bonds, judged by their lengths, formed layers before its relaxation, and now form a three-dimensional network."]}, "run_times": {"this_property": ["r²SCAN+rVV10 single point, 12 runs (24 atoms, spin-polarised): from 22 s (24 k-points) to 39 s (30 k-points) on 16 vCPUs (Intel Xeon), summing to 6.5 min.", "UppASD, classical Heisenberg Monte Carlo temperature scan with the model's ground state and spin waves (2 spins and 4 couplings per cell, supercells of some thousands of spins): 19 s on 16 vCPUs (Intel Xeon).", "Together these used 1.8 vCPU-hours."]}}